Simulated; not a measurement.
{"formula": "FeP2", "space_group": "Pnnm", "property": "lattice thermal conductivity", "of": {"temperature_K": 600}, "method": {"name": "the phonons' Boltzmann equation with three-phonon, four-phonon and isotope scattering, and wave-like tunnelling between branches, on forces from r²SCAN", "program": "The DFT code, phono3py 4.13 and FourPhonon 1.3, with our own scripts for the force constants", "known_error": "In our test of r²SCAN near 300 K on 44 crystals that are bonded in three dimensions, it lay typically 13% above single crystals' measured values and 50% above polycrystals', and one in ten was off by a factor of 2."}, "notes": ["The conductivity is a mean over directions, for the perfect lattice as it is at 0 K, whether or not that survives to this temperature.", "The force constants were fitted to the forces in 156 randomly displaced supercells, with Born charges found by perturbation theory with r²SCAN.", "The strongest bonds set the cubic forces' share, which says little of a loosely held atom.", "The carriers' medians are weighted by the heat that each mode carries, and that of the free path needn't be the product of the other two. These medians follow whichever modes still carry the heat, so more scattering can raise them.", "Branches are counted from the lowest at each wavevector.", "The phonons' mesh has 2,079 wavevectors, and a listed mode's share of the heat is that of all its equivalent wavevectors together. The modes nearest Γ also stand for the longer waves that the mesh misses, so their shares, and those of the lowest frequencies, depend on the mesh.", "Tunnelling between branches is in the conductivity, and is left out of the shares of the heat and of the medians.", "The grains' walls are taken to scatter every phonon. The values by axis within one grain have the bulk crystal's tunnelling.", "Wavevectors q are in the reciprocal axes of the conventional cell."], "values": {"conductivity_W_per_m_K": 36, "conductivity_by_axis_W_per_m_K": {"a": 33, "b": 34, "c": 39}, "isotopically_pure_conductivity_W_per_m_K": 36, "conductivity_in_100_nm_grains_W_per_m_K": 26, "conductivity_by_axis_within_one_100_nm_grain_W_per_m_K": {"a": 23, "b": 25, "c": 29}, "frequency_below_which_heat_is_carried_in_100_nm_grains_cm-1": {"50%": 224, "90%": 345}, "percent_of_heat_by_the_lowest_three_branches_in_100_nm_grains": 53, "lattice_thermal_diffusivity_mm2_per_s": 11, "isochoric_heat_capacity_MJ_per_m3_K": 3.11, "heat_carriers": {"median_free_path_nm": 27, "median_speed_km_per_s": 3.8, "median_lifetime_ps": 7.3, "percent_of_heat_capacity_that_carries_half_the_heat": 6.8}, "frequency_below_which_heat_is_carried_cm-1": {"50%": 203, "90%": 335}, "percent_of_heat_by_frequency_cm-1": {"0 to 50": 6, "50 to 100": 13, "100 to 150": 13, "150 to 200": 18, "200 to 250": 17, "250 to 300": 15, "300 to 350": 12, "350 to 400": 5, "over 400": 2}, "percent_of_heat_by_branch": {"1": 22, "2": 17, "3": 22, "4": 10, "5": 6, "6": 4, "7 to 18": 20}, "modes_that_carry_the_most_heat": [{"branch": 3, "at": "q = (1/11, 0, 0)", "equivalent_wavevectors": 2, "frequency_cm-1": 57, "speed_km_per_s": 9.1, "lifetime_ps": 44, "percent_of_heat": 1.0}, {"branch": 1, "at": "q = (0, 0, 1/21)", "equivalent_wavevectors": 2, "frequency_cm-1": 27, "speed_km_per_s": 4.6, "lifetime_ps": 180, "percent_of_heat": 1.0}, {"branch": 1, "at": "q = (0, 1/9, 0)", "equivalent_wavevectors": 2, "frequency_cm-1": 31, "speed_km_per_s": 4.7, "lifetime_ps": 140, "percent_of_heat": 1.0}, {"branch": 1, "at": "q = (1/11, 1/9, 1/21)", "equivalent_wavevectors": 8, "frequency_cm-1": 54, "speed_km_per_s": 5.0, "lifetime_ps": 42, "percent_of_heat": 0.9}, {"branch": 3, "at": "q = (0, 1/9, 1/21)", "equivalent_wavevectors": 4, "frequency_cm-1": 73, "speed_km_per_s": 8.5, "lifetime_ps": 23, "percent_of_heat": 0.8}, {"branch": 3, "at": "q = (1/11, 1/9, 1/21)", "equivalent_wavevectors": 8, "frequency_cm-1": 97, "speed_km_per_s": 8.8, "lifetime_ps": 12, "percent_of_heat": 0.8}, {"branch": 1, "at": "q = (1/11, 0, 1/21)", "equivalent_wavevectors": 4, "frequency_cm-1": 42, "speed_km_per_s": 5.0, "lifetime_ps": 65, "percent_of_heat": 0.8}, {"branch": 3, "at": "q = (0, 0, 1/21)", "equivalent_wavevectors": 2, "frequency_cm-1": 46, "speed_km_per_s": 7.8, "lifetime_ps": 47, "percent_of_heat": 0.8}], "heat_capacity_weighted_anharmonic_linewidth_percent_of_frequency": 0.43, "cubic_forces_at_classical_thermal_displacements_percent_of_harmonic": 16, "four_phonon_percent_of_heat_carrying_phonons_scattering": 12, "tunnelling_percent_of_conductivity": 1}, "structure": {"cell": {"a": 4.928, "b": 5.633, "c": 2.718}, "sites": [["Fe", "2a", 0, 0, 0], ["P", "4g", 0.1713, 0.3692, 0]], "relaxed_in": "r²SCAN", "starting_structure": "a calculated one from the Materials Project"}, "ground_state": {"method": "r²SCAN", "program": "dft", "energy_above_hull_meV_per_atom": 0, "magnetic_order": "none"}, "notes_on_the_results": {"notes": ["The conductivity would be 22% higher without four-phonon scattering, and 4% lower in the relaxation-time approximation.", "Our own correction for the longest sound waves, which phono3py's mesh samples poorly, gives 5% of the conductivity.", "By the fitted force constants, the lowest optical mode at Γ is 222 cm⁻¹, moving the atoms mostly along c, with 83% of its kinetic energy on P and 17% on Fe; and the lowest mode of the waves that double the cell, at q = (0, 1/2, 0), is 136 cm⁻¹, moving the atoms mostly along c, with 57% of its kinetic energy on P and 43% on Fe.", "A separate calculation of its harmonic spectrum, by frozen waves, found no imaginary mode at its own wavevectors.", "The remaining notes are on the crystal's structure and ground state.", "At its size, the gap in r²SCAN is typically 20 to 40% too narrow, by our tests, and can be under half the real one."]}, "run_times": {"this_property": ["Drawing of randomly displaced supercells: 2 s on 4 vCPUs (AMD EPYC).", "r²SCAN single point, 158 runs: from 8 s (18 atoms, 3×3×3 k-mesh) to 34 s (30 atoms, 18 k-points) on 4 vCPUs (AMD EPYC), summing to 41 min.", "r²SCAN single point, 2 runs (30 atoms, 40 k-points): 11 s each on 16 vCPUs (AMD EPYC).", "r²SCAN DFPT permittivity and Born charges with their ground state (6 atoms, 320 k-points, further k-points of its own for the field's response): 16 s on 16 vCPUs (AMD EPYC).", "phono3py and FourPhonon, phonon Boltzmann transport with three-phonon scattering and randomly sampled four-phonon processes, after a fit of force constants to given forces (6 atoms, 2,079 three-phonon q-points): 4.3 min on 16 vCPUs (AMD EPYC).", "Together these used 4.1 vCPU-hours."]}}